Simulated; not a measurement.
{"formula": "InSb", "space_group": "F-43m", "property": "shifts of the vibrations at Γ with pressure", "method": {"name": "harmonic modes at Γ, from force constants by displacements in r²SCAN+rVV10, in cells with 1% less and more volume, with the shape and atoms relaxed", "program": "The DFT code, with our own scripts for the modes and their slopes", "known_error": "In our tests on 14 insulators without moments, half of 62 measured slopes, all under 10 cm⁻¹ per GPa, were met within 0.4, and nine in ten within 1.1."}, "notes": ["A Grüneisen parameter is −d ln ν/d ln V, and a slope is that times the frequency over the bulk modulus, both at zero pressure and 0 K.", "Polar modes are taken at their transverse frequencies.", "In our tests, two codes' Grüneisen parameters differed by up to 0.15 for lines above 170 cm⁻¹, and mostly by up to 0.4 for those from 90 to 150, and none under 90 was compared.", "The values leave out spin–orbit coupling.", "The remaining notes are on the crystal's structure and ground state.", "With spin–orbit coupling a gap in r²SCAN+rVV10 is usually too narrow, so it needn't be nearer the real one than the gap without."], "caution": "The crystal's structure or ground state is in some doubt; see the notes after the results.", "values": {"highest_mode_slope_cm-1_per_GPa": 5.4, "highest_mode_gruneisen_parameter": 1.37, "least_gruneisen_parameter_of_modes_from_50_cm-1": 1.37, "modes": [{"frequency_cm-1": 178, "symmetry": "T2", "allowed_in": "Raman and infrared", "gruneisen_parameter": 1.37, "slope_cm-1_per_GPa": 5.4, "kinetic_energy_and_motion": "In 51%, Sb 49%"}], "bulk_modulus_GPa": 45}, "measured": ["The measured highest Raman-active phonon that isn't an LO mode is 180 cm⁻¹, at room temperature, by Raman scattering (Liu et al., arXiv:1704.04770, 2017).", "A measured frequency includes anharmonicity, which a harmonic one leaves out, and a mode that the measurement doesn't see can lie higher.", "Measured: bulk modulus 48.3 GPa (zincblende).", "Measured: bulk modulus 46.7 GPa (298 K, from single-crystal elastic constants).", "Measured: bulk modulus 47 GPa (zincblende)."], "structure": {"cell": {"a": 6.522}, "sites": [["In", "4a", 0, 0, 0], ["Sb", "4c", 0.25, 0.25, 0.25]], "relaxed_in": "r²SCAN+rVV10", "starting_structure": "a measured one from the Crystallography Open Database"}, "ground_state": {"method": "r²SCAN+rVV10", "program": "dft", "energy_above_hull_meV_per_atom": 0, "magnetic_order": "none"}, "notes_on_the_results": {"notes": ["A separate calculation of its harmonic spectrum, by frozen waves, found no imaginary mode at its own wavevectors.", "The remaining notes are on the crystal's structure and ground state.", "In r²SCAN+rVV10, a gap as narrow as this crystal's is often half the real one, or less."]}, "run_times": {"this_property": ["r²SCAN+rVV10 relaxation in a fixed cell, 3 runs (2 atoms, 8×8×8 k-mesh, 1 step): 4 to 8 s each on 4 vCPUs, summing to 19 s.", "r²SCAN+rVV10 finite-difference Γ-point phonons with their ground state, 3 runs (2 atoms, 8×8×8 k-mesh): 20 to 26 s each on 4 vCPUs, summing to 72 s.", "Together these used 6.1 vCPU-minutes."]}}